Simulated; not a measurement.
{"formula": "Sr2BiScO6", "space_group": "Fm-3m", "property": "band gap", "method": {"name": "HSE06, without phonons or spin–orbit coupling, but for the values that name the coupling", "program": "dft", "known_error": "In our tests on 150 semiconductors to which it gave 1 to 4 eV, HSE06 missed the measured gap by 0.3 eV on average, and was up to about 1 eV too narrow in ionic ones."}, "notes": ["The change that spin–orbit coupling makes to the gap is from HSE06 made self-consistent with it."], "values": {"band_gap_eV": 3.85, "gap_type": "indirect", "valence_top_at": "Γ", "conduction_bottom_at": "X", "least_direct_gap_eV": 3.89, "least_direct_gap_at": "Γ", "band_gap_with_spin_orbit_eV": 3.89, "least_direct_gap_with_spin_orbit_eV": 3.93}, "structure": {"cell": {"a": 8.243}, "sites": [["Sr", "8c", 0.25, 0.25, 0.25], ["Bi", "4a", 0, 0, 0], ["Sc", "4b", 0.5, 0.5, 0.5], ["O", "24e", 0.2502, 0, 0]], "relaxed_in": "r²SCAN", "starting_structure": "a calculated one from the Open Quantum Materials Database"}, "ground_state": {"method": "r²SCAN", "program": "dft", "energy_above_hull_meV_per_atom": 47, "band_gap_eV": 2.75, "band_gap_with_spin_orbit_eV": 2.78, "magnetic_order": "none"}, "notes_on_the_results": {"notes": ["The remaining notes are on the crystal's structure and ground state.", "The crystal lies 47 meV per atom above another structure of this formula, one from Alexandria in space group P2_1/c."]}, "run_times": {"this_property": ["HSE06 single point (10 atoms, 4×4×4 k-mesh): 9 s on 16 vCPUs (AMD EPYC).", "HSE06 single point with band energies (10 atoms, 3×3×3 k-mesh, bands at 1 k-point): 6 s on 16 vCPUs (AMD EPYC).", "HSE06+SOC single point with band energies (10 atoms, 3×3×3 k-mesh, bands at 1 k-point): 19 s on 16 vCPUs (AMD EPYC).", "Together these used 9.1 vCPU-minutes."]}}